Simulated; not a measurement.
{"formula": "Bi2Sb2Po3Se3", "space_group": "R3m", "property": "Mössbauer parameters", "of": {"nucleus": "121Sb"}, "method": {"name": "r²SCAN+rVV10", "program": "dft", "known_error": "In our tests its isomer shifts missed 16 measured ones by 0.5 mm/s on average, and its quadrupole couplings missed 83 measured ones of various elements, three of them Sb's, by 10% in the median."}, "notes": ["The parameters are for atoms at rest. Velocities are for the γ ray of 37.13 keV. The coupling is eQVzz, for the ground level's tabulated quadrupole moment Q of −543 mb (Stone, IAEA, INDC(NDS)-0833, 2021). A site's number counts its element's sites in the structure's order.", "The isomer shift is against InSb, from the density at the nucleus by a straight line that is fitted to the measured shifts of 16 sites. In our tests that line put InSb itself at +0.47 mm/s, and not at zero. How well it ranks similar crystals hasn't been tested.", "Spin–orbit coupling is left out, which can move the gradients at and beside Bi, Sb and Po. In our tests it moved some heavy elements' by next to nothing, and Bi's in Bi₂Se₃ by over half.", "The remaining notes are on the crystal's structure and ground state.", "Nearly all the compounds of Po from which the hull is built are copies of like elements' compounds, so a missing competing phase is likelier than usual.", "Without spin–orbit coupling, the gap in r²SCAN+rVV10 of a compound of Pb, Bi or Po can be far wider than the real one, as it is in PbTe and Bi₂Te₃.", "With spin–orbit coupling a gap in r²SCAN+rVV10 is usually too narrow, so it needn't be nearer the real one than the gap without."], "structure": {"cell": {"a": 4.27, "c": 60.259}, "sites": [["Bi", "3a", 0, 0, 0], ["Bi", "3a", 0, 0, 0.4948], ["Sb", "3a", 0, 0, 0.1015], ["Sb", "3a", 0, 0, 0.6065], ["Po", "3a", 0, 0, 0.1931], ["Po", "3a", 0, 0, 0.4052], ["Po", "3a", 0, 0, 0.9099], ["Se", "3a", 0, 0, 0.3031], ["Se", "3a", 0, 0, 0.6918], ["Se", "3a", 0, 0, 0.7983]], "relaxed_in": "r²SCAN+rVV10", "starting_structure": "a guess, made by putting other elements into another crystal's structure, with its cell estimated from like compounds, by learned potentials and a fit to DFT's volumes"}, "values": {"sites": {"Sb1": {"isomer_shift_mm_per_s": -6.15, "quadrupole_coupling_mm_per_s": 0.3, "Vzz_1e21_V_per_m2": -0.69, "asymmetry": 0, "Vzz_axis": "along c"}, "Sb2": {"isomer_shift_mm_per_s": -6.14, "quadrupole_coupling_mm_per_s": 0.26, "Vzz_1e21_V_per_m2": -0.59, "asymmetry": 0, "Vzz_axis": "along c"}}, "mean_isomer_shift_mm_per_s": -6.15}, "ground_state": {"method": "r²SCAN+rVV10", "program": "dft", "energy_above_hull_meV_per_atom": 1, "magnetic_order": "none"}, "notes_on_the_results": {"notes": ["By Löwdin's projections, Sb1's valence shell holds 1.93 s and 2.74 p electrons, of which the p orbital along the axis of Vzz holds 0.92 electrons, and the two across it 0.91 each on average; Sb2's valence shell holds 1.93 s and 2.74 p electrons, of which the p orbital along the axis of Vzz holds 0.92 electrons, and the two across it 0.91 each on average. These counts move charge from anions to cations, so they compare only between sites with like neighbours, and to about 0.03 electron. In our tests an imbalance of under 0.2 electron followed the gradient poorly. In a few test crystals an s electron was worth about −19 mm/s of shift, and a p electron +1.", "The remaining notes are on the crystal's structure and ground state.", "Spin–orbit coupling takes the ground state's density of states at the Fermi level from 0.00 to 0.05 per eV per atom."]}, "run_times": {"this_property": ["r²SCAN+rVV10 single point with electric field gradients (10 atoms, 169 k-points): 74 s on 4 vCPUs (Intel Xeon).", "r²SCAN+rVV10 single point (10 atoms, 169 k-points): 51 s on 4 vCPUs (AMD EPYC).", "Together these used 8.3 vCPU-minutes."]}}